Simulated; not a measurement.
{"formula": "Fe3(SO4)4·14H2O", "space_group": "P-1", "property": "refractive index and optical absorption", "method": {"name": "r²SCAN+U+rVV10 by independent particles, moved to HSE06's gap, without excitons, local fields, phonons or spin–orbit coupling", "program": "dft", "known_error": "Our tests don't cover a spectrum that fails its checks."}, "notes": ["HSE06 can hold up moments and open a false gap in a compound that is really a metal, as many with one d electron or a mixed valence are.", "Coordinates of k are in the reciprocal axes of the conventional cell.", "The remaining notes are on the crystal's structure and ground state.", "In our tests on oxides, the gap in r²SCAN with a U missed measured ones by 0.5 eV on average, and was about as often too wide as too narrow.", "r²SCAN+U+rVV10 can choose the wrong magnetic order, or give one to a crystal that really has none."], "caution": "Some of these results are doubtful; see the notes after them.", "structure": {"cell": {"a": 6.376, "b": 6.274, "c": 14.911, "alpha": 86.6, "beta": 91.9, "gamma": 79.69}, "sites": [["Fe", "1a", 0, 0, 0], ["Fe", "2i", 0.3974, 0.3501, 0.3175], ["H", "2i", 0.0033, 0.7489, 0.1643], ["H", "2i", 0.022, 0.3836, 0.2363], ["H", "2i", 0.0881, 0.141, 0.2773], ["H", "2i", 0.1656, 0.2567, 0.1165], ["H", "2i", 0.1959, 0.3422, 0.0158], ["H", "2i", 0.2306, 0.8123, 0.1473], ["H", "2i", 0.1902, 0.3124, 0.4763], ["H", "2i", 0.2479, 0.4996, 0.6213], ["H", "2i", 0.2848, 0.0822, 0.4435], ["H", "2i", 0.2966, 0.9904, 0.6766], ["H", "2i", 0.3047, 0.6825, 0.5521], ["H", "2i", 0.3454, 0.7301, 0.9463], ["H", "2i", 0.3927, 0.9644, 0.9185], ["H", "2i", 0.4773, 0.0468, 0.7413], ["S", "2i", 0.0921, 0.7732, 0.3853], ["S", "2i", 0.3719, 0.3986, 0.8368], ["O", "2i", 0.0251, 0.0305, 0.6658], ["O", "2i", 0.0551, 0.3606, 0.5782], ["O", "2i", 0.0857, 0.8209, 0.1222], ["O", "2i", 0.1123, 0.2619, 0.0546], ["O", "2i", 0.1464, 0.2619, 0.2465], ["O", "2i", 0.1742, 0.4107, 0.7806], ["O", "2i", 0.2277, 0.8345, 0.4581], ["O", "2i", 0.2337, 0.6466, 0.3208], ["O", "2i", 0.2934, 0.2385, 0.4358], ["O", "2i", 0.3123, 0.8838, 0.9578], ["O", "2i", 0.3323, 0.4504, 0.9294], ["O", "2i", 0.3462, 0.6011, 0.6109], ["O", "2i", 0.4529, 0.9652, 0.6881], ["O", "2i", 0.4958, 0.5634, 0.7987], ["O", "2i", 0.5006, 0.1772, 0.8332]], "relaxed_in": "r²SCAN+U+rVV10 (U = 2.5 eV on Fe)", "starting_structure": "a measured one from the Crystallography Open Database"}, "values": {"refractive_index_at_589_nm": null, "onset_of_direct_absorption_at_1_per_μm_eV": null}, "ground_state": {"method": "r²SCAN+U+rVV10", "program": "dft", "energy_above_hull_meV_per_atom": 2, "magnetic_order": "ferromagnetic", "kind_of_order_is_decided_in_this_method": false}, "notes_on_the_results": {"notes": ["The unshifted direct gap is under 0.15 eV. The dipoles grow as one over that gap, and a shift doesn't shrink them, so the absorption near the edge can be far too high. So none of the figures in these notes is given as a value.", "Optical spectrum by independent particles, in the DFT code with r²SCAN+U+rVV10, without excitons, local fields, phonons or spin–orbit coupling. Every transition is moved up by 0.24 eV, which makes the least direct gap 0.35 eV, as in HSE06. That is also its band gap.", "The transition across r²SCAN+U+rVV10's least direct gap, at the zone-boundary point k = (0, 0.5, 0), is forbidden or nearly so: its Kane energy 2|p|²/m is under 0.01 eV. No transition at that point up to 3.0 eV higher has a mean Kane energy of 1 eV.", "Averaged over polarisations, absorption reaches 1 per μm (10⁴ cm⁻¹) at 0.35 eV, which is at the band gap of 0.35 eV, and 10 per μm at 3.30 eV. At 589 nm (2.10 eV) there is none.", "Some polarisation reaches 1 per μm at 0.35 eV, but from 0.49 to 2.85 eV none does, and only at 3.06 eV do they all. So no spread is given. The first polarisation lies at 50° from a and the last at 39° from b, 56° apart. In between, the strongest absorption falls back to 0.00 per μm, at 0.66 eV.", "Up to 7 eV, the mean ε₂, smoothed by 0.1 eV, has peaks of 0.90 at 3.3 eV, 1.1 at 4.5 eV, 0.33 at 5.6 eV and 0.37 at 6.2 eV.", "With the ions held, the mean permittivity is 4.09 in the static limit, for a long-wave index of 2.02 and a birefringence of 0.728. At 589 nm the mean refractive index is 1.64 (1.61 at 46° from a, 1.66 at 53° from a and 1.67 at 46° from b), with a birefringence of 0.065. That photon's energy lies above the direct gap, so the index there is the real part of a complex one, and can change fast with the wavelength. The mean index rises by 0.0468 from 656 to 486 nm, for an Abbe number of 13.8, which doesn't count, since the crystal absorbs at or near those wavelengths.", "Sunlight (AM1.5G) offers 67.9 mA/cm² above the band gap of 0.35 eV, of which a film 500 nm thick on a mirror, with no reflection at its front, absorbs 3.4. With only the radiative loss of a perfect absorber with that gap, the film's efficiency would be 0.2%.", "The shift exceeds the gap that it corrects, so the strength of the absorption near the edge is uncertain. In a magnet one shift for all transitions is crude, and those within an ion's own shell, which colour many such crystals, are missing.", "The remaining notes are on the crystal's structure and ground state.", "The magnetic order is undecided, since the lowest states are too close to rank with confidence."]}, "run_times": {"this_property": ["HSE06 single point with band energies, 3 runs (65 atoms, 16 k-points, spin-polarised): from 3.5 min to 5.1 min (both of those: bands at 5 k-points) on 32 vCPUs (Intel Xeon), summing to 12 min.", "PBEsol+U single point, 2 runs (65 atoms, 9 k-points, spin-polarised): 10 to 11 s each on 16 vCPUs (AMD EPYC).", "PBEsol+U search for the lowest filling of the orbitals (65 atoms, 9 k-points, spin-polarised, light settings): 74 s on 16 vCPUs (Intel Xeon).", "r²SCAN+U+rVV10 single point with independent-particle optics (65 atoms, 72 k-points, 36-point k-mesh for the optics, 310 bands, k·p interpolation between the k-points, spin-polarised): 3.6 min on 16 vCPUs (AMD EPYC).", "r²SCAN+U+rVV10 single point with independent-particle optics (65 atoms, 72 k-points, 1 k-point for the optics, 86 empty bands, spin-polarised): 20 min on 32 vCPUs (Intel Xeon).", "Together these used 18 vCPU-hours."]}}